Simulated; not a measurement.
{"capacitor": "A film of wurtzite GaN (0001), 8 cation planes thick, at the polar bulk's lattice, between SrO-ended SrMoO₃(001) electrodes", "model": "It's a periodic stack at 0 K, which starts as one domain with abrupt, coherent interfaces, though the search may move their outermost anions. One slab of the electrode joins the film's top to the next image's bottom, which shorts the capacitor. The cell's area is 78.9 Å², each plane has 9 of the film's cations, and the electrodes are strained onto it. Unless a change is named, the film starts stoichiometric, in whole bilayers. Polarisation is counted from the flat, layered form's, so it points to the metal-polar face.", "method": "Plane-wave PAW DFT in VASP 6.6.1 at 520 eV, with 3 irreducible k-points, Gaussian smearing of 0.15 eV and no spin. For each face the learned potential PET-MAD proposed structures, from a basin-hopping search of the registry and the outermost atoms' places, at one orientation of the electrode. Where it found several low ones, they were ranked by three DFT steps each, in a film of 6 cation planes whose middle was held as in the bulk. The whole stack's atoms and its third cell vector were then relaxed in r²SCAN+rVV10, with PET-MAD proposing the steps. Every other method is a single point on that structure. A barrier is the distance from the Fermi level to the film's band edge, extrapolated to its outermost cations along the straight line of the electrostatic potential at its middle's atoms, whose slope is the field. In a polar (001) fluorite that line is fitted with a tail from each face, which falls to 31% a plane, so its field is the one that the middle would have without the faces' distortions. r²SCAN+rVV10's edges are those of a crystal that repeats the film's middle, on a Γ-centred mesh and without spin–orbit coupling. Each other method's edges are those, moved by its difference from r²SCAN+rVV10 in the bulk. r²SCAN+rVV10, PBEsol, LDA and RPBE, whose gaps are too small, are each self-consistent in the whole stack. The values with HSE06's edges keep r²SCAN+rVV10's potential and Fermi level in the stack. The polarisation is the Berry phase of the crystal that repeats the middle, and the displacement field adds the electrons' response to the film's field, by PBEsol's optical permittivity. A layer's offset is null where it lacks a fifth or more of the bulk's anions. A contact is a pair within 1.2 times the sum of its covalent radii, and isn't a bond where anions lie between two metals.", "known_errors": "These ideal interfaces miss our marks against measured ones, which are rough, oxidised and full of defects. Our 52 barriers with HSE06's edges are a mean of 0.6 eV (28%) off, counting three that we couldn't calculate as wholly wrong, and their changes between electrodes 0.47 eV (94%), with 71% of signs right. In GaN the Fermi level always came out too near the valence band, by up to 1.2 eV. In our own tests, HSE06 in the whole stack differed from its edges alone by a mean of 0.15 eV, and by up to 0.7 (25%). An electrode twice as thick moved two stacks' barriers by up to 0.07 eV (3%), and Quantum ESPRESSO matched VASP's PBEsol barriers to a mean of 0.01 eV (under 1%). The barriers' changes on switching also miss our mark. Eight are a mean of 0.7 eV (130%) from measured ones, which is worse than guessing no change. SrRuO₃'s screening length on BaTiO₃ is 2.1 and 3.4 times two measured ones. An electrode twice as thick moved two stacks' changes by 0.05 eV (14 and 10%). Faces of nearly the same energy can have very different barriers, and the search can miss a lower one. Between HfO₂, Hf₀.₅Zr₀.₅O₂ and ZrO₂ on one electrode, beyond the usual shift between those films, 30% of the barriers differed by over 0.25 eV (14% of their mean), and the worst by 2.5 eV, which can reverse the change on switching. So such a difference may come from the face that was found, and not from the film or electrode.", "doubts": ["Some of these results are doubtful; see the notes after them."], "the_film's_bulk": {"lattice": "stress-free", "atoms_in_its_cell": 4, "that_cell's_r²SCAN+rVV10_edges_A": [3.181, 3.181, 5.181], "angles_deg": [90.0, 90.0, 120.0], "gaps_eV": {"r²SCAN+rVV10": 2.32, "PBEsol": 1.91, "LDA": 1.96, "RPBE": 2.01, "TASK": 3.0, "HSE06": 3.25}, "the_polar_phase's_r²SCAN+rVV10_polarisation_across_the_film_uC_per_cm2": 133.9, "its_PBEsol_optical_permittivity": 5.9}, "the_electrodes": {"crystal": "cubic perovskite SrMoO₃", "face": "SrO-ended SrMoO₃(001)", "r²SCAN+rVV10_bulk_a_b_c_A": [3.982, 3.982, 3.982], "principal_strains_to_fit_the_film_percent": [1.7, -2.1], "atomic_planes": 7, "atoms_in_its_first_plane": {"O": 5, "Sr": 5}}, "on_switching": {"about": "The downward state is the upward one inverted. Each polarity has its own lowest interfaces, so these include any change in their bonding or registry, which a real electrode may not follow. The effective screening length is ε₀ times the barrier's change over the displacement field's, and is negative where that bonding outweighs the imperfect screening.", "either_electrode": {"electron_barrier_with_the_polarisation_pointing_away_less_towards_it_eV": {"r²SCAN+rVV10": 2.91, "PBEsol": 2.7, "LDA": 2.71, "RPBE": 2.73, "the_methods_agree_in_sign": "yes", "PBEsol_on_a_finer_k-mesh": 2.7, "r²SCAN+rVV10_with_spin": 2.96}, "r²SCAN+rVV10_effective_screening_length_A": 0.11}}, "polarised_upwards": {"outcome": "It stays polar, with 94% of the bulk's polarisation across its middle.", "between_the_outermost_cation_planes_A": 18.03, "barriers_at_the_bottom_and_top_eV": {"HSE06's edges on r²SCAN+rVV10's line-up": {"for_electrons": [2.89, -0.01], "for_holes": [0.35, 3.25]}, "r²SCAN+rVV10": {"for_electrons": [2.52, -0.39], "for_holes": [-0.22, 2.69]}, "PBEsol": {"for_electrons": [2.13, -0.57], "for_holes": [-0.23, 2.47]}, "LDA": {"for_electrons": [2.18, -0.54], "for_holes": [-0.22, 2.49]}, "RPBE": {"for_electrons": [2.22, -0.51], "for_holes": [-0.22, 2.51]}, "PBEsol_on_a_finer_k-mesh": {"for_electrons": [2.12, -0.58], "for_holes": [-0.23, 2.48]}, "r²SCAN+rVV10_with_spin": {"for_electrons": [2.53, -0.43], "for_holes": [-0.23, 2.73]}}, "upward_field_in_the_film_MV_per_cm": {"r²SCAN+rVV10": -16.1, "PBEsol": -15.0, "LDA": -15.0, "RPBE": -15.2}, "r²SCAN+rVV10_in_the_middle": {"upward_polarisation_of_its_structure_at_no_field_uC_per_cm2": 125.6, "upward_displacement_field_uC_per_cm2": 117.2, "strain_across_the_film_percent": -0.4}, "r²SCAN+rVV10_cation_planes_from_the_bottom": {"height_A": [0.0, 2.58, 5.16, 7.73, 10.31, 12.89, 15.48, 18.03], "cations'_offset_above_their_layer's_anions_A": [0.65, 0.59, 0.59, 0.59, 0.59, 0.59, 0.6, 0.56], "that_offset_in_the_bulk_A": [0.64, 0.64, 0.64, 0.64, 0.64, 0.64, 0.64, 0.64], "states_at_the_Fermi_level_per_eV_and_cation": [0.07, 0.0093, 0.00093, 0.00024, 0.00051, 0.0023, 0.02, 0.14], "cations'_mean_Bader_charge_e": [1.56, 1.62, 1.62, 1.62, 1.62, 1.62, 1.61, 1.41]}, "r²SCAN+rVV10_interfaces": {"bottom": {"outermost_cations_to_the_electrode's_first_plane_A": 2.98, "that_plane's_buckling_A": 0.77, "outermost_non-metals'_heights_beyond_those_cations_A": {"N": [0.57, 0.6, 0.63, 0.65, 0.67, 0.67, 0.68, 0.7, 0.7]}, "contacts_from_the_film_to_the_electrode": [{"pair": "N–Sr", "per_nm2": 17.7, "shortest_and_mean_A": [2.5, 2.7]}, {"pair": "Ga–Sr", "per_nm2": 15.2, "shortest_and_mean_A": [2.87, 3.2]}], "Bader_charge_of_the_electrode's_nearer_half_e_per_nm2": 4.25, "outermost_non-metals'_mean_Bader_charges_e": {"N": -1.62}, "search": "Of 192 structures relaxed on PET-MAD, no other was distinct and low enough to try in DFT."}, "top": {"outermost_cations_to_the_electrode's_first_plane_A": 2.35, "that_plane's_buckling_A": 0.77, "outermost_non-metals'_heights_beyond_those_cations_A": {"N": [-0.73, -0.73, -0.68, -0.68, -0.49, -0.48, -0.46, -0.46, -0.31]}, "contacts_from_the_film_to_the_electrode": [{"pair": "Ga–O", "per_nm2": 6.3, "shortest_and_mean_A": [1.9, 1.92]}, {"pair": "Ga–Sr", "per_nm2": 19.0, "shortest_and_mean_A": [2.85, 3.33]}, {"pair": "N–Sr", "per_nm2": 1.3, "shortest_and_mean_A": [3.11, 3.11]}], "Bader_charge_of_the_electrode's_nearer_half_e_per_nm2": -1.19, "outermost_non-metals'_mean_Bader_charges_e": {"N": -1.6}, "search": "PET-MAD relaxed 192 structures, and DFT tried 4. In J/m² over the chosen one they had 0.01, 0.02, 0.00, 0.07 in r²SCAN+rVV10, roughly, and -0.02, -0.01, 0.00, 0.07 on PET-MAD."}}, "r²SCAN+rVV10_structure": {"formula": "N72Ga72O50Sr20Mo15", "cell_A": [[0.0, 5.51, 0.0], [-14.316, 2.755, 0.0], [-6.264, 1.147, 35.412]], "only_these_atoms_are_printed": "those from 0.7 Å inside the outermost cations' planes to 3.7 Å outside", "atoms_x_y_z_A": "O -4.93 2.24 -3.35; O -6.99 5.08 -3.35; O -13.10 5.02 -3.32; O -10.42 2.24 -3.27; O -1.30 4.97 -3.26; Sr -7.42 2.21 -2.72; Sr -1.40 2.27 -2.70; Sr -10.54 4.82 -2.65; Sr -13.00 7.55 -2.62; Sr -4.56 4.76 -2.58; N -6.29 3.63 -0.70; N -3.10 3.65 -0.70; N -11.09 6.36 -0.68; N -12.63 3.60 -0.67; N -14.27 6.41 -0.67; N -9.45 3.69 -0.65; N -4.70 6.35 -0.63; N -7.90 6.48 -0.60; N -1.51 0.97 -0.57; Ga -4.69 2.68 -0.08; Ga -11.02 2.70 -0.05; Ga -12.68 5.44 -0.05; Ga -6.33 5.48 -0.04; Ga -3.06 5.50 0.00; Ga -14.27 2.75 0.01; Ga -9.45 5.53 0.03; Ga -7.88 2.79 0.08; Ga -1.53 2.80 0.11; N -12.68 5.48 17.35; N -3.06 5.48 17.35; Ga -11.10 6.43 17.41; Ga -4.64 0.93 17.41; N -14.28 8.21 17.55; N -1.46 2.70 17.55; N -9.46 5.48 17.57; N -6.28 5.49 17.57; N -7.87 2.77 17.72; Ga -6.13 3.63 18.19; Ga -1.57 0.86 18.19; Ga -9.62 3.62 18.20; Ga -14.17 6.37 18.20; Ga -12.59 3.67 18.21; Ga -3.15 3.67 18.21; Ga -7.87 6.39 18.26; O -5.63 3.50 20.01; O -10.11 3.51 20.03; O -1.84 0.76 20.11; O -13.89 6.27 20.12; O -7.89 6.18 20.14; Sr -5.11 6.06 20.53; Sr -10.62 6.06 20.54; Sr -7.87 3.34 20.78; Sr -1.96 3.35 20.78; Sr -13.77 3.36 20.78"}}, "notes_on_the_results": {"doubts": ["In this stack, the bottom electrode's plane 1, counted from the film, rearranged, with atoms 0.4 Å (rms) from its crystal's sites.", "In this stack, the top electrode's plane 1, counted from the film, rearranged, with atoms 0.5 Å (rms) from its crystal's sites.", "In this stack, in r²SCAN+rVV10 a band edge at a face is past the Fermi level, so carriers have spilled into the film. "]}, "run_times": ["r²SCAN+rVV10 relaxation of the film's bulk crystal in VASP (4 atoms): 376 s on 32 vCPUs (AMD EPYC).", "r²SCAN+rVV10, PBEsol, LDA, RPBE, TASK band edges of the film's bulk crystal in VASP (4 atoms): 32 s on 32 vCPUs (AMD EPYC).", "HSE06 band edges of the film's bulk crystal in VASP (4 atoms): 191 s on 32 vCPUs (AMD EPYC).", "r²SCAN+rVV10 Berry phases and PBEsol optical permittivity of the film's bulk crystal in VASP (4 atoms): 230 s on 32 vCPUs (AMD EPYC).", "r²SCAN+rVV10 relaxation of an electrode's bulk crystal in VASP (5 atoms): 350 s on 16 vCPUs (AMD EPYC).", "search for an interface's structure with the learned potential PET-MAD, 2 runs (157 atoms): 692 to 816 s each on 32 vCPUs (Intel Xeon).", "first relaxation of a capacitor with the learned potential PET-MAD, 5 runs (193 to 229 atoms): 18 to 38 s each on 8 vCPUs (AMD EPYC, Intel Xeon).", "r²SCAN+rVV10 relaxation of a capacitor in VASP, with steps from PET-MAD, 6 runs (193 to 229 atoms): 6,330 to 13,644 s each on 32 vCPUs (AMD EPYC, Intel Xeon).", "r²SCAN+rVV10 single point of a capacitor in VASP, with Bader charges by critic2 (229 atoms): 3,850 s on 32 vCPUs (AMD EPYC).", "PBEsol, LDA, RPBE single points of a capacitor in VASP (229 atoms): 3,338 s on 32 vCPUs (AMD EPYC).", "PBEsol single point of a capacitor in VASP (229 atoms): 2,596 s on 32 vCPUs (Intel Xeon).", "r²SCAN+rVV10 single point of a capacitor with spin in VASP (229 atoms): 8,429 s on 32 vCPUs (AMD EPYC).", "r²SCAN+rVV10 single point of a capacitor with spin in VASP, with no result as it passed its time limit: 28,804 s on 32 vCPUs (Intel Xeon).", "single points of a capacitor in VASP, with no result: 4,739 s on 32 vCPUs (Intel Xeon).", "r²SCAN+rVV10 band edges and Berry phase of a crystal that repeats the film's middle in VASP (4 atoms): 33 s on 32 vCPUs (Intel Xeon)."]}